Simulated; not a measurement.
{"formula": "NaAlSi3O8", "space_group": "Pc", "property": "relaxed structure and formation energy", "method": {"name": "r²SCAN", "program": "dft", "known_error": "On oxides and halides in our tests, it missed measured formation enthalpies by 0.07 eV per atom and volumes by 1% on average. Its competing phases and elements may have used any of our builds. Put on one zero, their energies agreed within 0.13 meV per atom in nine of ten, but about one magnetic run in fifty ended in another state."}, "notes": ["A learned potential took the relaxation's first steps, and DFT finished it. No distortion of lower symmetry was looked for, except any that an order of spins or orbitals brings, so the crystal may be unstable against one.", "The hull is built from a list of measured and predicted phases of these elements, in the same method. Most of those were relaxed by a learned potential and then loosely by DFT, which in a few left the potential's cell as it was.", "A label such as Si1 counts that element's sites, in the structure's order.", "The formation energy is relative to bcc Na, fcc Al, diamond Si and O₂ molecules.", "The gap in r²SCAN is typically 20 to 30% too narrow, by our tests."], "structure": {"cell": {"a": 8.218, "b": 4.804, "c": 11.738, "beta": 132.42}, "sites": [["Na", "2a", 0, 0.2153, 0], ["Al", "2a", 0.1312, 0.3662, 0.3358], ["Si", "2a", 0.458, 0.0915, 0.6537], ["Si", "2a", 0.5194, 0.4187, 0.339], ["Si", "2a", 0.8316, 0.1365, 0.652], ["O", "2a", 0.2232, 0.2145, 0.5064], ["O", "2a", 0.3449, 0.4869, 0.3527], ["O", "2a", 0.4086, 0.1997, 0.1966], ["O", "2a", 0.591, 0.3012, 0.8026], ["O", "2a", 0.6187, 0.0268, 0.6232], ["O", "2a", 0.749, 0.2871, 0.4948], ["O", "2a", 0.9639, 0.3528, 0.7937], ["O", "2a", 0.9796, 0.125, 0.1842]], "relaxed_in": "r²SCAN", "before_relaxation": {"source": "a calculated one from the Alexandria database", "space_group": "Pc", "cell": {"a": 8.376, "b": 4.88, "c": 11.953, "beta": 132.68}, "sites": [["Na", "2a", 0, 0.2387, 0], ["Al", "2a", 0.1294, 0.3687, 0.331], ["Si", "2a", 0.4581, 0.1068, 0.6522], ["Si", "2a", 0.5155, 0.4041, 0.3345], ["Si", "2a", 0.8296, 0.1338, 0.6507], ["O", "2a", 0.2262, 0.2277, 0.5033], ["O", "2a", 0.3367, 0.4798, 0.3411], ["O", "2a", 0.4077, 0.1784, 0.1966], ["O", "2a", 0.5894, 0.3223, 0.7975], ["O", "2a", 0.6201, 0.0323, 0.6257], ["O", "2a", 0.7434, 0.2808, 0.493], ["O", "2a", 0.9681, 0.3483, 0.792], ["O", "2a", 0.9716, 0.13, 0.1802]]}}, "values": {"formation_energy_eV_per_atom": -3.01, "energy_above_hull_meV_per_atom": 0, "cohesive_energy_eV_per_atom": 6.19, "band_gap_eV": 5.78, "gap_is_direct": true, "least_direct_gap_eV": 5.78, "density_g_per_cm3": 2.55, "volume_Å3_per_atom": 13.16, "magnetic_order": "none", "dimensions_of_bonding": 3, "is_polar": true, "nearest_neighbours_Å": {"Si–O": 1.58, "Al–O": 1.73, "Na–O": 2.32}, "neighbours": {"Na": "7 O (5 at 2.32 to 2.73 and 2 at 3.13 to 3.15 Å) [2 more O at 3.27 to 3.32 Å]", "Al": "4 O (1 at 1.73, 1 at 1.74 and 2 at 1.75 Å) [AlO₄ tetrahedron]", "Si1, Si2 and Si3": "4 O at 1.58 to 1.64 Å [SiO₄ tetrahedron, angles 105 to 114°]", "O1": "1 Si at 1.60 Å, 1 Al at 1.75 Å (Si–O–Al 132°) and 1 Na at 2.73 Å", "O2": "1 Si at 1.58 Å and 1 Al at 1.73 Å (Si–O–Al 147°)", "O3 and O4": "2 Si at 1.63 to 1.64 Å (133 to 142° apart) and 1 Na at 2.48 to 2.52 Å", "O5": "2 Si at 1.61 and 1.63 Å (145° apart)", "O6": "2 Si at 1.63 and 1.64 Å (136° apart) and 2 Na at 3.13 and 3.15 Å", "O7 and O8": "1 Si at 1.61 Å, 1 Al at 1.74 to 1.75 Å (Si–O–Al 130 to 132°) and 1 Na at 2.32 to 2.33 Å"}, "shortest_distances_of_other_pairs_Å": {"Si–Si": 3.01, "Al–Si": 3.04, "Na–Si": 3.23, "Na–Al": 3.39}, "lowest_mixture_of_other_formulas": [{"formula": "NaAlSi2O6", "space_group": "C2/c", "share_of_atoms": 0.769, "formation_energy_eV_per_atom": -3.007, "structure_is_from": "the Materials Project"}, {"formula": "SiO2", "space_group": "P3_221", "share_of_atoms": 0.231, "formation_energy_eV_per_atom": -3.021, "structure_is_from": "the Materials Project"}], "energy_above_that_mixture_meV_per_atom": 0}, "measured": ["Measured on NaAlSi3O8 (high albite, P-1): density 2.605 g/cm³ (single crystal).", "Measured on NaAlSi3O8 (albite, P-1): density 2.62 g/cm³ (298 K).", "Measured on NaAlSi3O8 (low albite, P-1): formation enthalpy -3935.1 kJ/mol (298 K, from the elements, adjusted for consistency with phase equilibria).", "Measured on NaAlSi3O8 (low albite, P-1): formation enthalpy -939.68 kcal/mol, or -3.1345 eV/atom (298.15 K).", "Measured on NaAlSi3O8 (albite, P-1): formation enthalpy -3935 kJ/mol, or -3.1372 eV/atom (298.15 K).", "Measured on NaAlSi3O8 (P-1): volume 12.69 Å³/atom (13 K, diffraction).", "Measured on NaAlSi3O8 (P-1): volume 12.77 Å³/atom (diffraction)."], "notes_on_the_results": {"notes": ["Through its 7 O, Na shares edges with 3 Si, and corners with 2 Na, 3 Al and 5 Si. Through its 4 O, Al shares corners with 3 Na and 4 Si. Through its 4 O, Si1 shares an edge with 1 Na, and corners with 1 Na, 1 Al and 3 Si (Si–O–Si 133 to 145°). Through its 4 O, Si2 shares an edge with 1 Na, and corners with 2 Na, 1 Al and 3 Si (Si–O–Si 133 to 142°). Through its 4 O, Si3 shares an edge with 1 Na, and corners with 2 Na, 2 Al and 2 Si (Si–O–Si 136 to 145°).", "Another structure of this formula, a measured one (COD 9001257) in space group P-1, lies 4 meV per atom below the crystal, which counts as a tie, and its volume is about 3% smaller.", "No moments survive from a start with parallel spins.", "The band gap is direct, at Γ. The valence bands are as high at a point near k = (0, 0.1, 0), to within 0.01 eV. Here k is in the reciprocal axes of the conventional cell."]}, "run_times": {"relaxation_and_ground_state": ["The learned potential PET-MAD, first guess at the structure, which DFT may not use (26 atoms): 22 s on 4 vCPUs (Intel Xeon).", "r²SCAN single point, 2 runs (26 atoms): 14 s (32 k-points, spin-polarised) and 30 s (120 k-points) on 16 vCPUs (Intel Xeon).", "r²SCAN relaxation (26 atoms, 32 k-points, 6 steps): 14 s on 16 vCPUs (Intel Xeon).", "r²SCAN single point with band energies, 2 runs (26 atoms, 32 k-points): 12 s (bands at 14 k-points) and 23 s (bands at 85 k-points) on 16 vCPUs (Intel Xeon).", "Together these used 26 vCPU-minutes."]}}